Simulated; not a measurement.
{"formula": "La4SBr5", "space_group": "C2/m", "property": "optical response and colour of a metal", "method": {"name": "r²SCAN+rVV10", "program": "dft", "known_error": "In our tests on 21 metals, its reflectance near 633 nm missed the measured one by 4 percentage points in the median, but by 19 to 28 in copper, TiN and AuAl₂, and in an earlier test by 38 in VN."}, "notes": ["The spectrum is that of independent particles, without local fields or spin–orbit coupling. The free electrons' damping isn't calculated, but taken as 0.1 eV. The transitions between bands are smeared by 0.1 eV, and their lifetimes, which would smooth peaks and dips, are left out.", "A reflectance is a flat surface's at normal incidence, and the colour is that of its mirror reflection in daylight. They and ε are means over polarisations. The film is free-standing and has that mean ε, and the sunlight is AM1.5G. The sphere is far smaller than the wavelength, and a value for a range is a mean over photon energy.", "r²SCAN+rVV10 misplaces the f levels of La, so the transitions from or to them are unreliable.", "The lowest plasmon is taken as the first energy at which ε₁ rises through zero with an ε₂ under 2, or under 5 if that zero is sharp. The strongest peak of energy loss can lie far higher. Over 8 eV ε₁ often grazes zero, so the plasmon can be many eV wide, and another zero could have counted. Its energy hasn't been tested against measurement."], "structure": {"cell": {"a": 18.558, "b": 4.082, "c": 8.613, "beta": 105.67}, "sites": [["La", "4i", 0.1539, 0, 0.0827], ["La", "4i", 0.5007, 0, 0.2246], ["S", "2a", 0, 0, 0], ["Br", "2c", 0, 0, 0.5], ["Br", "4i", 0.3296, 0, 0.1814], ["Br", "4i", 0.33, 0, 0.6469]], "relaxed_in": "r²SCAN+rVV10", "starting_structure": "a calculated one from the Alexandria database"}, "values": {"unscreened_plasma_energy_of_free_electrons_eV": 1.72, "least_unscreened_plasma_energy_over_polarisations_eV": 0.42, "polarisation_of_plasmon_and_onset": "in the direction in which the crystal conducts best", "lowest_plasmon_eV": 10.09, "interband_onset_eV": null, "reflectance_percent": {"450 nm": 18, "550 nm": 28, "633 nm": 39, "650 nm": 40}, "permittivity_at_633_nm": {"ε1": -1.1, "ε2": 5.8}, "interband_ε2": {"0.5 eV": 7.6, "0.75 eV": 16, "1 eV": 18, "1.25 eV": 13, "1.5 eV": 13, "2 eV": 5.4, "3 eV": 2.8, "5 eV": 1.2}, "plasmonic_quality_−ε1/ε2_at_633_nm": 0.19, "colour_CIELAB": {"L*": 62, "a*": 6, "b*": 17, "C*": 18}, "sunlight_absorbed_by_an_opaque_piece_percent": 60, "daylight_through_a_10_nm_film_percent": 64, "width_of_hyperbolic_range_eV": 0.14, "absorption_of_a_small_sphere_in_water_um2_per_um3": {"400 to 700 nm": 30, "700 to 1350 nm": 11}, "mean_interband_ε2_from_800_to_2500_nm": 14}, "ground_state": {"method": "r²SCAN+rVV10", "program": "dft", "energy_above_hull_meV_per_atom": 11, "magnetic_order": "none"}, "notes_on_the_results": {"notes": ["The free electrons' plasma energy is 1.72 eV (2.8 along b, 0.9 at 4° from a and 0.4 nearly perpendicular to the ab plane). The plasmon is given for light polarised in the direction in which the crystal conducts best. That polarisation's ε₁ first rises through zero at 0.55 eV, but with an ε₂ of 18 that is too damped to count as a plasmon. The lowest zero that is sharp, or has little loss, is the plasmon at 10.09 eV.", "Up to 8 eV, the mean ε₂ of the transitions between bands has a local peak of 19 at 1.0 eV. For light polarised in the direction in which the crystal conducts best, the ε₂ of the transitions between bands is already over 1 at 0.3 eV, the lowest energy that is looked at, so no onset is given. But it falls under 1 higher up. Counting only energies below 5 eV, it stays there longest from 3.75 eV, and that stretch ends at 5.29 eV. A clear window, in which it stays under 1 just above the plasmon, is looked for only where the plasmon lies under 5 eV.", "At 633 nm, by axis, ε is −4.1 + 5.3i along a, −0.18 + 7.1i perpendicular to the ab plane and 0.93 + 4.9i along b. Depending on the polarisation, the reflectance runs from 27 to 53%, a contrast of 26 points.", "Between 0.5 and 5 eV, a small sphere of it in water absorbs with its most prominent peak at 2.10 eV, where its cross-section for each volume is 36 μm² per μm³ and ε is −2.1 + 3.4i for the polarisation that absorbs most. The sphere's plasmon needs ε₁ near −3.5 and a small ε₂.", "From 1.06 eV to 1.20 eV the crystal is hyperbolic: ε₁ is negative for one polarisation and positive for another, and in both larger in size than ε₂. The loss matters least at 1.08 eV, where ε is −15 + 11i along b and 15 + 4.5i perpendicular to the ab plane. Its lower end is set by the positive ε₁, and just beyond it ε is 14 + 17i at 41° from a. Its upper end is set by the negative ε₁, and just beyond it ε is −8.1 + 8.2i along b."]}, "run_times": {"this_property": ["r²SCAN+rVV10 single point with independent-particle optics (10 atoms, 192 k-points, 96-point k-mesh for the optics, 176 bands, k·p interpolation between the k-points): 58 s on 16 vCPUs (Intel Xeon)."]}}